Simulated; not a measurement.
{"material": "amorphous Ti₃₈Nb₂₂Pb₂₂La₁₈ oxide", "family": "optical oxide films and glasses", "design": {"base": "Ti", "second": "Nb", "second_percent": 22, "third": "Pb", "third_percent": 22, "fourth": "La", "fourth_percent": 18}, "nominal_atomic_percent": {"La": 6.43, "Nb": 7.86, "O": 64.29, "Pb": 7.86, "Ti": 13.57}, "method": "One cell of this glass, which learned potentials quenched from the melt and DFT then relaxed. One cell's values scatter about the glass's. Springs kept the hot anions from pairing. So fast a quench leaves more disorder than a real glass has, and the composition may really crystallise or unmix. VASP then calculated the cells in r²SCAN+rVV10 at one k-point, without spin. A cell counts as relaxed if no force is over 0.15 eV/Å. A learned potential proposes how the ions follow a strain or a field, and directions in which it slides are pinned. That can leave one cell's modulus a fifth too high. The moduli are Voigt's averages, an upper bound. Neighbours are counted within 1.32 times the cation's usual distance to its three nearest anions, and their means are over the cations. The mean bond length averages each kind of bond's median. The formation energy is from the elements' crystals and molecules, whose runs had their own cutoff and k-meshes, with no correction. The electrons' responses are plain r²SCAN's. The spectrum is of independent electrons on a finer mesh, with the empty bands raised by HSE06's shift. Tauc's line is fitted where α is 30,000 to 200,000 per cm, and no gap is given where it ends well below the cells' lowest transitions. The index is at 633 nm, from ε∞ in a finite field, with that spectrum's dispersion.", "check_against_measurements": {"summary": "Against measurements on dense films and bulk glasses of oxides and oxynitrides, this method's mean error, and its root-mean-square error in a change, were: density 1% low and 5% (45 cases); Young's modulus 18% low and 21% (29 cases); index 1% high and 3% (34 cases); dielectric constant κ 3% low and 37% (76 cases); Tauc gap 13% low and 23% (31 cases, and 1 with no value). Over amorphous materials of all sorts, they were 1% high and 2% for 50 bond lengths, and 1% high and 13% for 53 coordination numbers. No formation energy or thermal conductivity was compared.", "properties": {"density": {"bar": "met", "least_change_taken_as_resolved": "12%"}, "Young's modulus": {"bar": "missed, with an error in a change of 21% (23% among films), against a bar of 11% and 64% for predicting no change", "least_change_taken_as_resolved": "26%"}, "refractive index": {"bar": "missed, with an error in a change of 4.1% among films, against a bar of 3.5% and 19% for predicting no change", "least_change_taken_as_resolved": "7%"}, "dielectric constant κ": {"bar": "missed, with an error in a change of 37% (45% among films), against a bar of 15% and 90% for predicting no change", "least_change_taken_as_resolved": "57%"}, "Tauc gap": {"bar": "missed, with an error in a change of 23%, against a bar of 9% and 39% for predicting no change", "least_change_taken_as_resolved": "26%"}, "mean bond length": {"bar": "missed, with an error in a change of 2.7% among films, against a bar of 2% and 22% for predicting no change", "least_change_taken_as_resolved": "4%"}, "mean coordination number": {"bar": "missed, with an error in a change of 13% (15% among films), against a bar of 10% and 69% for predicting no change", "least_change_taken_as_resolved": "17%"}}}, "atoms_in_the_cell": {"La": 6, "Nb": 8, "O": 65, "Pb": 8, "Ti": 14}, "density_g_per_cm3": 5.772, "youngs_modulus_gpa": 86.037, "mean_coordination": 5.917, "mean_bond_length_angstrom": 2.186, "formation_energy_ev_per_atom": -2.999, "static_dielectric_constant": 26.349, "refractive_index": 2.288, "tauc_gap_ev": 3.811, "bulk_modulus_gpa": 76.777, "shear_modulus_gpa": 32.758, "electronic_dielectric_constant": 4.953, "hse06_gap_between_levels_at_gamma_ev": 3.596, "failures": [], "structure_from_the_learned_potential": {"cubic_cell_side_angstrom": 11.26, "positions_angstrom": {"La": [[5.682, 0.749, 0.336], [9.675, 5.247, 10.419], [4.488, 6.212, 6.532], [8.032, 3.448, 5.403], [2.209, 7.128, 3.501], [10.958, 6.0, 6.8]], "Nb": [[6.982, 7.928, 0.72], [10.927, 2.187, 0.283], [9.241, 10.213, 1.045], [7.732, 7.117, 7.227], [4.995, 4.818, 3.477], [0.038, 9.224, 9.73], [3.953, 2.755, 8.223], [1.932, 8.729, 7.097]], "O": [[9.693, 0.7, 0.439], [9.3, 7.738, 5.863], [7.948, 9.31, 7.685], [7.406, 6.181, 0.296], [6.853, 4.219, 3.093], [11.19, 9.614, 0.678], [11.256, 7.408, 10.469], [5.551, 4.06, 5.457], [2.116, 6.653, 7.66], [8.529, 1.55, 7.554], [8.971, 10.457, 2.831], [11.073, 7.783, 3.172], [2.919, 5.928, 10.409], [2.015, 10.359, 3.118], [5.241, 2.289, 9.593], [6.868, 8.423, 9.982], [3.942, 0.456, 5.217], [3.78, 8.735, 7.019], [9.854, 3.838, 7.014], [5.667, 2.032, 7.15], [6.982, 8.145, 2.655], [0.29, 5.312, 8.993], [4.27, 4.542, 8.171], [4.107, 5.378, 2.006], [0.364, 4.013, 0.391], [1.496, 1.854, 4.72], [9.025, 6.568, 8.438], [7.788, 5.698, 6.055], [1.32, 7.829, 5.602], [6.429, 1.661, 4.611], [3.27, 5.281, 4.66], [6.234, 3.11, 0.581], [8.979, 1.243, 4.597], [1.295, 1.345, 0.149], [10.309, 2.665, 9.734], [1.243, 4.584, 3.054], [1.656, 7.536, 1.344], [7.524, 3.589, 9.099], [0.883, 10.878, 9.55], [9.498, 9.89, 9.902], [3.197, 2.764, 6.324], [6.624, 10.238, 4.465], [10.993, 2.344, 2.265], [10.349, 5.92, 1.467], [4.011, 3.024, 3.661], [2.581, 2.732, 9.557], [4.498, 11.205, 2.182], [6.144, 6.639, 8.171], [1.592, 10.479, 6.342], [6.27, 8.111, 5.941], [1.951, 8.54, 9.253], [6.888, 0.261, 9.396], [4.163, 8.893, 3.975], [11.112, 8.751, 7.866], [9.713, 4.44, 3.819], [3.647, 0.052, 10.54], [0.994, 4.444, 5.768], [5.126, 8.063, 0.663], [7.412, 10.144, 0.442], [3.05, 0.819, 7.981], [5.44, 6.531, 4.162], [9.1, 8.236, 0.964], [7.395, 1.347, 2.128], [0.412, 1.529, 7.261], [9.13, 3.568, 0.959]], "Pb": [[2.399, 9.797, 0.935], [5.911, 4.765, 10.172], [2.682, 4.067, 0.514], [11.208, 0.577, 3.656], [9.759, 9.807, 6.3], [8.955, 6.803, 3.687], [5.511, 10.385, 6.647], [4.463, 7.889, 9.783]], "Ti": [[7.539, 3.152, 1.741], [1.556, 6.531, 9.44], [10.157, 2.366, 7.915], [6.934, 1.987, 8.519], [11.076, 7.663, 1.377], [2.04, 3.762, 4.624], [7.625, 0.455, 3.773], [7.737, 9.877, 9.413], [4.838, 2.357, 5.193], [3.69, 10.695, 3.667], [1.949, 1.057, 6.384], [2.294, 0.834, 9.761], [10.787, 4.285, 2.378], [5.945, 8.418, 4.162]]}}, "structure_relaxed_by_dft": {"cubic_cell_side_angstrom": 11.246, "positions_angstrom": {"La": [[5.69, 0.756, 0.33], [9.625, 5.203, 10.382], [4.46, 6.234, 6.518], [8.022, 3.445, 5.414], [2.225, 7.12, 3.475], [10.949, 6.004, 6.798]], "Nb": [[6.968, 7.934, 0.712], [10.935, 2.158, 0.271], [9.234, 10.196, 1.044], [7.713, 7.117, 7.218], [4.997, 4.817, 3.473], [0.044, 9.2, 9.737], [3.946, 2.767, 8.216], [1.919, 8.729, 7.105]], "O": [[9.678, 0.69, 0.434], [9.3, 7.728, 5.851], [7.931, 9.309, 7.666], [7.391, 6.184, 0.275], [6.853, 4.231, 3.103], [11.181, 9.584, 0.658], [11.223, 7.373, 10.45], [5.541, 4.073, 5.455], [2.105, 6.646, 7.672], [8.517, 1.57, 7.536], [8.954, 10.441, 2.838], [11.075, 7.743, 3.169], [2.887, 5.858, 10.416], [2.005, 10.39, 3.123], [5.241, 2.308, 9.59], [6.842, 8.428, 9.955], [3.933, 0.472, 5.234], [3.774, 8.746, 7.069], [9.833, 3.848, 7.013], [5.677, 2.06, 7.146], [6.973, 8.141, 2.655], [0.276, 5.27, 8.977], [4.253, 4.554, 8.157], [4.109, 5.382, 2.003], [0.375, 3.987, 0.377], [1.514, 1.85, 4.696], [9.006, 6.562, 8.428], [7.775, 5.699, 6.039], [1.369, 7.808, 5.602], [6.412, 1.654, 4.6], [3.262, 5.273, 4.651], [6.23, 3.115, 0.604], [8.97, 1.268, 4.584], [1.307, 1.295, 0.148], [10.293, 2.646, 9.719], [1.256, 4.561, 3.02], [1.656, 7.516, 1.326], [7.531, 3.616, 9.128], [0.895, 10.852, 9.503], [9.483, 9.856, 9.899], [3.189, 2.768, 6.32], [6.604, 10.232, 4.471], [10.994, 2.321, 2.252], [10.328, 5.89, 1.448], [4.021, 3.025, 3.657], [2.57, 2.721, 9.544], [4.49, 11.178, 2.176], [6.131, 6.62, 8.157], [1.589, 10.469, 6.317], [6.254, 8.105, 5.935], [1.946, 8.509, 9.28], [6.902, 0.289, 9.404], [4.134, 8.896, 3.972], [11.105, 8.747, 7.853], [9.699, 4.416, 3.803], [3.659, 0.034, 10.512], [0.966, 4.446, 5.724], [5.114, 8.066, 0.676], [7.402, 10.129, 0.439], [3.077, 0.816, 7.961], [5.402, 6.545, 4.156], [9.086, 8.222, 0.977], [7.384, 1.343, 2.127], [0.429, 1.54, 7.244], [9.129, 3.544, 0.961]], "Pb": [[2.435, 9.819, 0.938], [5.873, 4.79, 10.183], [2.681, 4.017, 0.554], [11.191, 0.559, 3.662], [9.752, 9.816, 6.274], [8.928, 6.788, 3.671], [5.509, 10.41, 6.663], [4.425, 7.866, 9.763]], "Ti": [[7.542, 3.146, 1.759], [1.534, 6.48, 9.448], [10.152, 2.365, 7.899], [6.935, 2.019, 8.531], [11.068, 7.628, 1.369], [2.032, 3.76, 4.598], [7.627, 0.455, 3.771], [7.726, 9.878, 9.393], [4.839, 2.361, 5.2], [3.68, 10.7, 3.674], [1.969, 1.056, 6.362], [2.308, 0.818, 9.719], [10.769, 4.264, 2.362], [5.928, 8.422, 4.156]]}}, "run_times": ["melt and quench on the learned potential PET-MAD-S 1.6 (with VASP's single points, to correct its pressure), 6 runs (96 to 101 atoms): 8,736 to 11,378 s each on 4 vCPUs (AMD EPYC).", "r²SCAN+rVV10 relaxation in VASP, 6 runs (96 to 101 atoms): 814 to 2,013 s each on 16 vCPUs (AMD EPYC).", "r²SCAN response to a field in VASP, 4 runs (96 to 101 atoms): 3,837 to 5,270 s each on 16 vCPUs (AMD EPYC).", "r²SCAN response to a field in VASP (again, by damped steps, as the Born charges had missed their sum rule), 3 runs (96 to 101 atoms): 2,814 to 6,388 s each on 16 vCPUs (AMD EPYC).", "r²SCAN+rVV10 force constants in VASP, 4 runs (96 to 101 atoms): 652 to 1,597 s each on 16 vCPUs (AMD EPYC, Intel Xeon).", "r²SCAN+rVV10 elastic constants in VASP, 6 runs (96 to 101 atoms): 1,221 to 3,223 s each on 16 vCPUs (AMD EPYC).", "HSE06 levels in VASP, 4 runs (96 to 101 atoms): 249 to 753 s each on 16 vCPUs (AMD EPYC).", "r²SCAN optical spectrum in VASP, 4 runs (96 to 101 atoms): 990 to 1,821 s each on 16 vCPUs (AMD EPYC)."]}